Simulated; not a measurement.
{"formula": "Ca2MnZrO6", "space_group": "P2_1/c", "property": "magnetic ground state among collinear orders", "method": {"name": "r²SCAN+U (U = 1.7 eV on Mn)", "program": "dft", "known_error": "On oxides and halides with a U in our tests, it told rightly whether a magnet has a net moment or is an antiferromagnet in 158 of 184, missed measured ordered moments by 0.3 μB on average, and gave an order to 10 of 11 that really have none. Its competing phases and elements may have used one too. Put on one zero, their energies agreed within 0.13 meV per atom in nine of ten, but about one magnetic run in fifty ended in another state."}, "notes": ["The moments are spins alone, and a site's is that within a sphere whose radius is about 0.4 of its atom's shortest bond.", "In our tests on oxides, the gap in r²SCAN with a U missed measured ones by 0.5 eV on average, and was about as often too wide as too narrow."], "caution": "Some of these results are doubtful; see the notes after them.", "values": {"magnetic_order": "antiferromagnetic", "kind_of_order_is_decided_in_this_method": true, "net_moment_μB_per_formula_unit": 0.0, "site_moments_μB": {"Mn": [2.6, -2.6]}, "list_of_orders": [{"order": "the ground state's order (spins opposed in none of the Mn–Mn pairs at 5.43 Å, all at 5.46 Å, all at 5.48 Å and none at 5.53 Å)", "energy_meV_per_magnetic_atom": -6.3}, {"order": "spins opposed in all of the Mn–Mn pairs at 5.43 Å, half at 5.46 Å, half at 5.48 Å and all at 5.53 Å", "energy_meV_per_magnetic_atom": -6.1}, {"order": "spins opposed in none of the Mn–Mn pairs at 5.43 Å, half at 5.46 Å, half at 5.48 Å and all at 5.53 Å", "energy_meV_per_magnetic_atom": -5.2}, {"order": "spins opposed in all of the Mn–Mn pairs at 5.43 Å, all at 5.46 Å, none at 5.48 Å and none at 5.53 Å", "energy_meV_per_magnetic_atom": -5.2}, {"order": "parallel spins", "energy_meV_per_magnetic_atom": 0}]}, "structure": {"cell": {"a": 5.425, "b": 5.532, "c": 9.414, "beta": 124.82}, "sites": [["Ca", "4e", 0.2381, 0.0454, 0.749], ["Mn", "2a", 0, 0, 0], ["Zr", "2d", 0.5, 0, 0.5], ["O", "4e", 0.1495, 0.2181, 0.4552], ["O", "4e", 0.2372, 0.6978, 0.4557], ["O", "4e", 0.3231, 0.0241, 0.2384]], "relaxed_in": "r²SCAN+U (U = 1.7 eV on Mn)", "starting_structure": "a calculated one from the Alexandria database"}, "ground_state": {"method": "r²SCAN+U", "program": "dft", "energy_above_hull_meV_per_atom": 3}, "notes_on_the_results": {"notes": ["By their coarse meshes of k-points, the list's energies can be several meV off.", "Spins are parallel out to 5.43 Å, and opposed in all of the Mn–Mn pairs at 5.46 Å and in all at 5.48 Å. The spins form alternating (001) layers, 3.9 Å apart.", "This is the lowest state found from nine collinear starts. The list's distances and energies, per Mn, are from rougher runs with fewer k-points, on the structure relaxed from parallel spins. With the full k-points, and relaxed only where that promised a gain, this state lies 6.3 meV per Mn below parallel spins. Relaxing this order promised next to no gain, so its structure is the one to which the parallel start relaxed. In rougher runs, whose k-points may differ, another magnetic order has nearly the lowest one's energy, and a gap in r²SCAN+U that is about 0.3 eV wider. The list leaves out further states, from −4.8 up."]}}